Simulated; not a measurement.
{"formula": "Ba(IO3)2·H2O", "space_group": "C2/c", "property": "electronic permittivity and Born charges", "method": {"name": "HSE06 perturbation theory, with the ions held, on the structure from r²SCAN", "program": "dft", "known_error": "In our tests of HSE06 on 19 crystals without moments, the electronic permittivity was typically 2% from the measured one, and at worst 35% too low, but no tested crystal was molecular or hydrogen-bonded."}, "notes": ["The indices and the reflectance, at normal incidence, hold well below the gap and above the vibrations, and the polarisability is by Clausius and Mossotti's relation. A single permittivity is a mean over directions, and the single index and the reflectance follow from the mean electronic permittivity. The principal indices are listed lowest first, and the birefringence is their spread.", "Tensors have x along a and y in the plane of a and b, and a Born tensor is that of the atom at its site's listed position, with a row for each direction of the field. An element's sites are numbered in the structure's order.", "The structure's stability wasn't tested in HSE06.", "The values leave out spin–orbit coupling.", "The remaining notes are on the crystal's structure and ground state.", "The gap in r²SCAN is typically 20 to 30% too narrow, by our tests."], "values": {"electronic_permittivity": 3.08, "refractive_index": 1.75, "principal_refractive_indices": [1.703, 1.743, 1.815], "birefringence": 0.112, "reflectance_below_the_gap": 0.075, "electronic_polarisability_Å3_per_formula_unit": 17.6, "electronic_permittivity_tensor": [[3.07, 0, 0.08], [0, 2.9, 0], [0.08, 0, 3.27]], "born_charges_e": [{"site": "Ba", "mean": 2.91, "tensor": [[2.69, 0, 0.13], [0, 3.0, 0], [0.09, 0, 3.03]]}, {"site": "H", "mean": 0.56, "tensor": [[0.43, -0.06, -0.05], [-0.16, 0.38, 0.37], [-0.17, 0.26, 0.86]]}, {"site": "I", "mean": 3.15, "tensor": [[3.19, -0.78, 0.29], [-0.55, 2.76, 0.31], [0.38, 0.44, 3.52]]}, {"site": "O1", "mean": -1.17, "tensor": [[-1.02, 0, 0.03], [0, -1.24, 0], [0.14, 0, -1.25]]}, {"site": "O2", "mean": -1.6, "tensor": [[-1.53, -0.72, -0.56], [-0.12, -1.74, -0.24], [-0.26, -0.21, -1.53]]}, {"site": "O3", "mean": -1.46, "tensor": [[-1.33, 0.19, -0.34], [0.07, -1.17, 0.27], [-0.72, 0.64, -1.89]]}, {"site": "O4", "mean": -1.52, "tensor": [[-1.59, 0.04, 0.58], [0.41, -1.11, -0.53], [0.66, -0.14, -1.86]]}]}, "structure": {"cell": {"a": 13.22, "b": 8.024, "c": 9.031, "beta": 131.3}, "sites": [["Ba", "4e", 0, 0.14, 0.25], ["H", "8f", 0.033, 0.2647, 0.8625], ["I", "8f", 0.1861, 0.4641, 0.6961], ["O", "4e", 0, 0.8045, 0.25], ["O", "8f", 0.0871, 0.3444, 0.0926], ["O", "8f", 0.1467, 0.0493, 0.6335], ["O", "8f", 0.1847, 0.4076, 0.5007]], "relaxed_in": "r²SCAN", "starting_structure": "a measured one from the Crystallography Open Database"}, "ground_state": {"method": "r²SCAN", "program": "dft", "energy_above_hull_meV_per_atom": 0, "magnetic_order": "none"}, "run_times": {"this_property": ["HSE06 single point (24 atoms, 2×2×2 k-mesh): 7 s on 16 vCPUs (AMD EPYC).", "HSE06 DFPT permittivity and Born charges with their ground state (24 atoms, 2×2×2 k-mesh, further k-points of its own for the field's response): 56 s on 16 vCPUs (AMD EPYC).", "Together these used 17 vCPU-minutes."]}}